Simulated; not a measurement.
{"formula": "MnB2", "space_group": "P6/mmm", "property": "surface energy and work function", "of": {"face": "(1 0 -1 1)", "termination": "B, with Mn at 0.33 Å beneath it as cut"}, "method": {"name": "r²SCAN on a slab", "program": "dft", "known_error": "In our r²SCAN tests on four faces of Fe and Ni, work functions were 0.25 to 1.0 eV too low, and Fe's mean surface energy matched measurement; other magnets' are untested."}, "notes": ["The slab was started in the crystal's magnetic order, and no other was tried at the face.", "The surface stress is rough: in our test on one face of a metal, it went from 0.8 to 1.9 N/m with the mesh and the thickness.", "The moments are sizes, for each element's outermost atoms, however deep those lie. Each is within a sphere whose radius is about 0.4 of its atom's shortest bond, so a change in that bond at the face changes the value by that alone.", "The slab is bare and stoichiometric. A learned potential (PET-OMat) chose its cut and starting positions, from which r²SCAN relaxed it. A reconstruction may have been missed, and no other thickness was tried.", "The remaining notes are on the crystal's structure and ground state.", "r²SCAN can give a metal moments that are too large, or that the real one lacks, and can choose the wrong order."], "structure": {"cell": {"a": 3.005, "c": 3.021}, "sites": [["Mn", "1a", 0, 0, 0], ["B", "2d", "1/3", "2/3", 0.5]], "relaxed_in": "r²SCAN", "starting_structure": "a measured one from the Crystallography Open Database", "slab": {"atoms": 36, "thickness_A": 11.8, "surface_cell": {"a": 3.01, "b": 7.97, "gamma": 90.0}}}, "values": {"surface_energy_J_per_m2": 1.74, "work_function_eV": 4.8, "tensile_surface_stress_averaged_over_directions_N_per_m": 4.4, "outer_atoms_move_out_from_slab_middle_A": {"B": -0.08}, "moment_within_spheres_of_topmost_atoms_μB": {"Mn": 3.02}, "their_moment_within_spheres_in_the_crystal_μB": {"Mn": 2.9}}, "measured": ["Measured on MnB2 (P6/mmm): work function 4.14 eV (thermionic constant term, thermionic emission).", "Measured on MnB2 (P6/mmm): work function 4.14 eV (probably effective work function, thermionic emission).", "Measured on MnB2 (P6/mmm): work function 4.14 eV (thermionic emission)."], "ground_state": {"method": "r²SCAN", "program": "dft", "energy_above_hull_meV_per_atom": 3, "magnetic_order": "antiferromagnetic"}, "notes_on_the_results": {"notes": ["The cut breaks 50.1 Mn–B (2.30 Å), 25.0 Mn–Mn (3.01 to 3.02 Å) and 8.3 B–B (1.73 Å) bonds per nm², for the two new faces together."]}, "run_times": {"this_property": ["The learned potential PET-OMat, first guess at the structure, which DFT may not use (6 atoms): 10 s on 4 vCPUs (AMD EPYC).", "The learned potential PET-OMat, screening and relaxations of candidate slabs, 3 runs (at most 96 atoms): from 29 s (1 face) to 2.3 min (12 faces) on 16 vCPUs (AMD EPYC), summing to 3.6 min.", "r²SCAN relaxation in a fixed cell, 4 runs (spin-polarised, cell with vacuum, 5 steps): from 51 s (12 atoms, 144 k-points) to 2.5 min (24 atoms, 72 k-points) on 16 vCPUs, summing to 6.5 min.", "r²SCAN single point, 4 runs (spin-polarised): from 46 s (12 atoms, 2,178 k-points) to 1.7 min (24 atoms, 198 k-points, cell with vacuum) on 16 vCPUs, summing to 5.1 min.", "r²SCAN single point, 4 runs (spin-polarised): from 19 s (6 atoms, 3,564 k-points) to 85 s (6 atoms, 4,050 k-points) on 4 vCPUs (AMD EPYC), summing to 3.8 min.", "Together these used 4.3 vCPU-hours.", "These runs were for 4 cuts of its faces together."]}}